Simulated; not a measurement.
{"formula": "Gd(NO3)(OH)2", "space_group": "P2_1", "property": "relaxed structure and ground state", "method": {"name": "r²SCAN", "program": "dft", "in_general": "The crystal is relaxed with density functional theory in a plane-wave PAW code, using r²SCAN, a meta-GGA functional, with spin. DFT starts from a learned potential's guess (PET-MAD or PET-OMat) where that lies near the starting structure, and from the starting structure too where the guess goes far. A few collinear magnetic orders are tried wherever a moment survives, and the relaxation keeps the starting symmetry unless such an order lowers it. All this is at 0 K, for perfectly ordered crystals, without zero-point energy, spin–orbit coupling, a Hubbard U or long-range dispersion forces."}, "structure": {"cell": {"a": 6.324, "b": 3.722, "c": 7.739, "beta": 96.48}, "sites": [["Gd", "2a", 0.2377, 0, 0.4082], ["N", "2a", 0.2789, 0.3706, 0.0725], ["H", "2a", 0.0929, 0.9992, 0.7571], ["H", "2a", 0.3358, 0.4811, 0.6906], ["O", "2a", 0.0196, 0.0063, 0.6405], ["O", "2a", 0.1543, 0.1112, 0.0843], ["O", "2a", 0.3118, 0.4997, 0.9336], ["O", "2a", 0.373, 0.493, 0.2157], ["O", "2a", 0.3773, 0.4937, 0.5743]], "relaxed_in": "r²SCAN", "starting_structure": "a measured one from the Crystallography Open Database", "before_relaxation": {"space_group": "P2_1", "cell": {"a": 6.355, "b": 3.723, "c": 7.749, "beta": 96.92}, "sites": [["Gd", "2a", 0.2369, 0, 0.4086], ["N", "2a", 0.2769, 0.3697, 0.0728], ["H", "2a", 0.0838, 0.9987, 0.7533], ["H", "2a", 0.3261, 0.4976, 0.6797], ["O", "2a", 0.02, 0.0097, 0.6403], ["O", "2a", 0.1529, 0.1111, 0.0842], ["O", "2a", 0.3104, 0.5017, 0.9319], ["O", "2a", 0.371, 0.4787, 0.2138], ["O", "2a", 0.3785, 0.5037, 0.5749]]}}, "values": {"volume_Å3_per_atom": 10.06, "density_g_per_cm3": 4.65, "formation_energy_eV_per_atom": -1.6, "cohesive_energy_eV_per_atom": 4.68, "band_gap_eV": 4.16, "least_direct_gap_eV": 4.16, "magnetic_order": "antiferromagnetic", "net_spin_moment_μB_per_formula_unit": 0.0, "largest_atomic_spin_moment_μB": 6.89}, "measured": ["Measured at an unlisted temperature: a = 6.355 Å, b = 3.723 Å, c = 7.749 Å and β = 96.92° (Song et al., Chemistry of Materials, 2017; COD 4002700). The relaxed volume is 0.6% smaller. In the measured cell, the relaxed fractional coordinates put every atom but H within 0.06 Å of its measured place, and every H within 0.12 Å. A measured place of H is often rough, above all where it was found with X-rays, which hardly see H and put it too near the atom that it is bonded to."], "notes_on_the_results": {"notes": ["Relaxed Gd(NO₃)(OH)₂: space group P2_1, 18 atoms in the primitive cell, 10.06 Å³ per atom, 4.65 g/cm³", "Neighbours: Gd has 9 O at 2.36 to 2.61 Å. N has 3 O (1 at 1.22, 1 at 1.26 and 1 at 1.28 Å). H1 has 1 O at 0.97 Å, and faces 1 O at 2.55 Å (O–H···O 158°). H2 has 1 O at 0.97 Å, and faces 1 O at 1.91 Å (O–H···O 168°). O1 and O5 have 1 H at 0.97 Å and 3 Gd at 2.36 to 2.49 Å. O2 has 1 N at 1.26 Å and 1 Gd at 2.54 Å. O3 has 1 N at 1.22 Å. O4 has 1 N at 1.28 Å and 2 Gd at 2.57 and 2.61 Å. The shortest Gd–Gd distance is 3.72 Å.", "The strongest bonds, judged by their lengths, form layers, and the shortest contact between those is H–O at 1.91 Å. Between atoms other than H it is O–O at 2.86 Å.", "DFT ends in this structure both from the starting structure and from a learned potential's guess.", "Formation energy: −1.600 eV per atom, from ferromagnetic hcp Gd (space group P6_3/mmc), N₂ molecules, H₂ molecules and O₂ molecules.", "Magnetism: antiferromagnetic, with no net moment. Spins are opposed in all of the Gd–Gd pairs at 3.72 Å and in half at 3.93 Å. The spins form alternating (012) layers, 2.7 Å apart. The moments within atomic spheres, whose radii are about 0.4 of each atom's shortest bond and so grow with it, are Gd ±6.89 μB.", "This is the lowest state found from ten collinear starts. On the structure relaxed from parallel spins, rougher runs with fewer k-points give the states these energies in meV per Gd, by the share of Gd–Gd pairs that are opposed: this order (all at 3.72 Å, half at 3.93 Å, none at 6.32 Å and half at 6.94 Å), −0.9; all at 3.72 Å, half at 3.93 Å, all at 6.32 Å and half at 6.94 Å, −0.9; none at 3.72 Å, all at 3.93 Å, none at 6.32 Å and all at 6.94 Å, −0.5; none at 3.72 Å, all at 3.93 Å, none at 6.32 Å and none at 6.94 Å, −0.5; parallel, 0. With the full k-points, and relaxed only where that promised a gain, this state lies 0.9 meV per Gd below parallel spins. Relaxing this order promised next to no gain, so its structure is the one to which the parallel start relaxed. The list leaves out further states, from −0.4 up.", "Band gap (r²SCAN): 4.16 eV, direct. That is in the zone of the magnetic cell, which is twice as large as the crystal's primitive cell and folds its bands."]}, "run_times": {"this_calculation": ["r²SCAN single point, 14 runs (spin-polarised): from 10 s (18 atoms, 36 k-points, light settings) to 18 s (18 atoms, 54 k-points) on 4 vCPUs (AMD EPYC), summing to 3.2 min.", "r²SCAN single point, 2 runs (36 atoms, spin-polarised, light settings): 9 s (18 k-points) and 12 s (24 k-points) on 16 vCPUs (AMD EPYC).", "r²SCAN relaxation, 5 runs (spin-polarised): from 21 s (18 atoms, 54 k-points, 10 steps) to 94 s (36 atoms, 108 k-points, 2 steps) on 16 vCPUs, summing to 3.6 min.", "r²SCAN single point with band energies, 3 runs (36 atoms, 108 k-points, spin-polarised): from 48 s (bands at 30 k-points) to 2.4 min (bands at 112 k-points) on 16 vCPUs (AMD EPYC), summing to 4.2 min.", "Together these used 2.4 vCPU-hours."]}}